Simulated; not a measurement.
{"formula": "Zn4O(AsO4)2", "space_group": "P2_1/c", "property": "point defect", "of": {"defect": "As on Zn's site", "site": ["Zn", "4e", 0.3986, 0.0207, 0.8453]}, "method": {"name": "r²SCAN supercell at one k-point, searched from several starting structures in PBEsol, corrected for its size, and set against HSE06's band edges", "program": "VASP 6.6.1, with our DFT code for the band edges and the permittivity, and pydefect 0.10.1 for the correction"}, "notes": ["The remaining notes are on the crystal's structure and ground state.", "The gap of an oxide of Zn, Cd, In or tetravalent Sn in r²SCAN is often half the real one."], "caution": "Some of these results are doubtful; see the notes after them.", "values": {"host_band_gap_eV": 3.8, "stable_charges": [1], "further_charges_may_be_stable": true, "transition_levels": [], "formation_energy_with_fermi_level_at_valence_band_top_eV": {"+1": -0.88}, "formation_energy_with_fermi_level_in_mid_gap_eV": 1.02, "growth_for_these_energies": {"favours_the_defect": "most", "chemical_potentials_from_elements_at_0_K_eV": {"As": -1.02, "Zn": -1.67}, "in_equilibrium_with": ["solid Zn₇O₂(AsO₆)(AsO₄) (structure by analogy)", "solid Zn₃(AsO₄)₂ from the Materials Project", "solid Zn₃As₂O₆ from the Materials Project"]}, "opposite_growth": {"chemical_potentials_from_elements_at_0_K_eV": {"As": -2.28, "Zn": -2.18}, "in_equilibrium_with": ["O₂ gas at 1000 K and 1 bar", "solid Zn₇O₂(AsO₆)(AsO₄) (structure by analogy)", "solid Zn₃(AsO₄)₂ from the Materials Project"], "adds_to_formation_energy_eV": 0.75}}, "structure": {"cell": {"a": 9.798, "b": 8.184, "c": 10.41, "beta": 120.9}, "sites": [["Zn", "4e", 0.0162, 0.1927, 0.0059], ["Zn", "4e", 0.295, 0.7428, 0.9578], ["Zn", "4e", 0.3457, 0.1816, 0.5226], ["Zn", "4e", 0.3986, 0.0207, 0.8453], ["As", "4e", 0.0013, 0.5166, 0.2146], ["As", "4e", 0.3431, 0.5048, 0.7348], ["O", "4e", 0.022, 0.0001, 0.1363], ["O", "4e", 0.055, 0.6572, 0.8867], ["O", "4e", 0.1053, 0.1709, 0.4043], ["O", "4e", 0.1931, 0.5725, 0.2838], ["O", "4e", 0.2604, 0.6631, 0.6154], ["O", "4e", 0.278, 0.1799, 0.1547], ["O", "4e", 0.3246, 0.5244, 0.8869], ["O", "4e", 0.4545, 0.0147, 0.6927], ["O", "4e", 0.4947, 0.1742, 0.0087]], "relaxed_in": "r²SCAN", "starting_structure": "a measured one from the Crystallography Open Database"}, "ground_state": {"method": "r²SCAN", "program": "our DFT code", "energy_above_hull_meV_per_atom": 0, "magnetic_order": "none"}, "notes_on_the_results": {"notes": ["Charges from +3 to +1 were calculated, in a supercell of 120 atoms whose images lie 10.4 Å apart. There, at one mean-value k-point, away from Γ, VASP relaxed 13 defect structures with PBEsol, and then, with r²SCAN, the best at each charge that the defect held. A relaxation stops, often at its first step in the second functional, once it is predicted to gain under 4 meV more in the first or 8 meV in the second, and that gain is counted. One that runs out of steps may have up to 50 meV left. The size correction (after Kumagai and Oba) uses a static permittivity of 8.8 to 14.5 by axis. Of three sites it is on the one that is lowest at a charge of +3, by 1.15 and 1.61 eV in PBEsol. Its other charges were started only there, and on another site its levels may differ. Of the four sites that Zn has, only three were calculated.", "Aligned by the mean electrostatic potential, HSE06's valence-band top lies 0.90 eV below r²SCAN's, and its conduction-band bottom 0.44 eV above r²SCAN's, whose gap is 2.46 eV with the supercell's settings. Unless it is said below, a deep level stays put while those edges move, so its depth changes by that edge's shift.", "At a charge of +3, it has 4 O at 1.69 to 1.74 Å, where Zn had 4 O at 1.93 to 2.08 Å, and 2 Zn atoms have moved 0.7 Å away from the defect's site. At a charge of +1, it has 3 O at 1.80 to 1.95 Å, where Zn had 4 O at 1.93 to 2.08 Å (of which 1 O is now 2.26 Å away).", "The following capture's numbers are only for information, and aren't settled, since the energy of one of its two charges isn't. At a charge of +2 the defect can capture a hole from the valence-band top, which frees 2.20 eV. The atoms then move, by 7.1 amu^½ Å in mass-weighted distance, and give 2.03 eV to phonons, so the emission peaks at 0.17 eV. Of that relaxation, 0.39 eV is the correction for the cell's size, mostly for the ions' polarisation beyond it. The motion and its forces are only those within the cell. By the forces that set off that motion, the phonons' mean energy is 41 meV, and so the Huang–Rhys factor is 50. That makes the band 0.68 eV wide at half its height in the cold, and 0.84 eV at 300 K. The two states' parabolas cross 0.00 eV up, which is the classical barrier to capture without light. Any error in HSE06's gap passes into these energies. This capture is at the level (+3/+2), 2.20 eV above the valence-band top and 1.60 eV below the conduction-band bottom. That isn't among the levels above, since the state at a charge of +2 misses being stable by 0.38 eV where it comes nearest. In that state, with one unpaired electron and 81% of the atoms' spin on one As and three O, it has 4 O at 1.75 to 1.99 Å, where Zn had 4 O at 1.93 to 2.08 Å.", "No run was made at a negative charge, since the search stops where PBEsol shows no level of the defect's own for more electrons, so such a state isn't ruled out. No search was made for a distortion that traps its electron on the host's atoms, and one so light is taken to stay free.", "At a charge of +3, but for the move of the valence-band top to HSE06's, holes are bound hardly more deeply than in the perfect crystal, if at all, and may lie on the host. So that charge isn't counted. Whether a charge more positive than +1 is stable isn't known, since that turns on an energy that this method can't give. No charge more negative than +1 was calculated. The defect may rearrange again to take more carriers, so which of those are stable isn't known.", "These numbers aren't settled, and are only for information. With the Fermi level at the valence-band top, the formation energy came out at −4.51 eV at a charge of +3, −2.31 eV at +2 and 2.89 eV at 0. Counted from the valence-band top, the runs put the level (+3/+1) at 1.81 eV and the level (+1/0) at 3.77 eV.", "O₂ is taken as no richer than at 1000 K and 1 bar, and all else is at 0 K. With the Fermi level less than 0.88 eV above the valence-band top its energy is below zero, so it would form until it had pushed the Fermi level back.", "Only the nearest neighbours are listed, so longer bonds may be left out. HSE06 often makes so wide a gap too narrow, by a few tenths of an eV or, in the widest, by over 2 eV, so levels may lie further from one edge or both than is given, and one just inside the true gap may be missed. The edges' error also passes into the formation energies of charged states, and of those with a shallow or localised carrier.", "Another form of this crystal is 1 meV per atom lower, so this one may be unstable to a distortion that this supercell can't hold."], "on_the_method": {"known_error": "This sort of defect wasn't checked systematically, but donors' levels deeper than 0.1 eV were 0.4 eV from measured ones on average, and anion vacancies' 0.6 eV; formation energies were 0.5 eV off for Schottky and Frenkel pairs, nearly all in halides, and a like calculation of neutral oxygen vacancies was 0.8 eV off."}}, "run_times": {"this_property": ["Our DFT code, r²SCAN single point (60 atoms, 16 k-points): 12 s on 16 vCPUs (AMD EPYC).", "Our DFT code, HSE06 single point with band energies (60 atoms, 20 k-points, bands at 1 k-point): 49 min on 32 vCPUs (AMD EPYC).", "Our DFT code, r²SCAN single point with band energies (60 atoms, 36 k-points, bands at 4 k-points): 19 s on 16 vCPUs (AMD EPYC).", "Our DFT code, r²SCAN DFPT Γ-point phonons, permittivity and Born charges with their ground state (60 atoms, 24 k-points, further k-points of its own for the field's response): 12 min on 16 vCPUs (AMD EPYC).", "pydefect, finite-size charge corrections, 18 runs: 2 to 4 s each on 4 vCPUs (AMD EPYC), summing to 53 s.", "Its runs, timed or not, include those on the perfect crystal, and any on an element, but not those behind its hull of competing phases."]}}